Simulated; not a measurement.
{"formula": "Pd2Pt8In", "space_group": "C2/m", "property": "orbital make-up of the electronic states", "method": {"name": "r²SCAN, with Löwdin's projections of the states", "program": "our DFT code", "known_error": "In our tests on 61 crystals, our DFT code and VASP agreed within 0.05 eV on a centre and 1 point on a share nine times in ten, but another choice of orbitals often changes a share by 10 to 60% of itself, and typically moves a centre by 0.1 eV, or by 0.3 for an early metal's d and 0.7 for a metal's p."}, "notes": ["Our DFT code projects the states on free atoms' orbitals, made orthogonal by Löwdin's method, and our own script averages over energy, so counts and shares are approximate.", "A shell's centre is the mean energy of the middle 80% of its filled states, over all its element's atoms, and its marks are the means around their 10% and 90% points. Its count includes its share of the bonds, so a formally empty shell has one too.", "Energies are from the Fermi level, and states are counted down to −12 eV, or −17 for In 5s and In 5p. A shell may have gaps between its marks, so its centre is a mean and needn't be a level. Weight in a distant band can pull a mark far out, and the centre too.", "Densities of states are of both spins, and are converged to about 5%, except beside narrow peaks and in dips. Those at the Fermi level are averaged over about 0.1 eV, so beside a steep edge they take in its tail.", "The rest of the states lies in shells that aren't named, such as most elements' outer s, or in no orbital, as between the atoms. Most metals' empty p shells aren't projected on, so their neighbours' counts and shares take in part of that weight.", "These states are calculated without spin–orbit coupling, which would split In 5p and Pt 5d."], "values": {"filled_shells": {"Pd 4d": {"electrons_per_atom": 9.2, "centre_eV": -2.7, "lower_mark_eV": -5.2, "upper_mark_eV": -0.5}, "Pt 5d": {"electrons_per_atom": 9.0, "centre_eV": -3.22, "lower_mark_eV": -5.7, "upper_mark_eV": -0.7}, "In 5s": {"electrons_per_atom": 1.1, "centre_eV": -7.24, "lower_mark_eV": -9.4, "upper_mark_eV": -2.4}, "In 5p": {"electrons_per_atom": 2.2, "centre_eV": -4.85, "lower_mark_eV": -7.6, "upper_mark_eV": -1.7}}, "states_at_the_fermi_level_per_eV_per_atom": 1.22, "mean_states_per_eV_per_atom_in_ranges_from_the_fermi_level": {"−1.5 to 0 eV": 1.32, "−0.3 to 0 eV": 1.38, "0 to 0.3 eV": 0.99, "0 to 1.5 eV": 0.47}, "shares_at_the_fermi_level_percent": {"Pt 5d": 76, "Pd 4d": 18, "In 5p": 1, "the rest": 4}, "states_at_the_fermi_level_per_eV_per_atom_of_its_element": {"Pd 4d": 1.24, "Pt 5d": 1.28, "In 5s": 0.055, "In 5p": 0.12}}, "structure": {"cell": {"a": 14.327, "b": 3.94, "c": 6.279, "beta": 105.22}, "sites": [["Pd", "4i", 0.2753, 0, 0.3664], ["Pt", "4i", 0.0917, 0, 0.4482], ["Pt", "4i", 0.1827, 0, 0.9119], ["Pt", "4i", 0.3633, 0, 0.8187], ["Pt", "4i", 0.453, 0, 0.2785], ["In", "2a", 0, 0, 0]], "relaxed_in": "r²SCAN", "starting_structure": "a calculated one from the Alexandria database"}, "ground_state": {"method": "r²SCAN", "program": "our DFT code", "energy_above_hull_meV_per_atom": 24, "magnetic_order": "none"}, "notes_on_the_results": {"notes": ["Within 1.5 eV of the Fermi level the density of states, per eV and atom and averaged over about 0.1 eV, is highest (1.43) at −0.20 eV. Within 1.5 eV of the Fermi level it is lowest (0.26) at +0.80 eV."]}, "run_times": {"this_property": ["Our DFT code, r²SCAN single point with density of states (11 atoms, 486 k-points, 3,179-point k-mesh for the density of states): 2.0 min on 16 vCPUs (Intel Xeon)."]}}